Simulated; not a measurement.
{"formula": "NaBiIn4S8", "space_group": "R3m", "property": "spin–orbit splittings at the band edges", "method": {"name": "r²SCAN with spin–orbit coupling", "program": "dft", "known_error": "In our tests on 11 semiconductors with no atom heavier than tellurium, r²SCAN's split-off energies were typically 5% under the measured ones (in Carrier and Wei, arXiv:cond-mat/0403409), while its gaps are usually too narrow, and its spin splittings have had only one test against measurement (Sakano et al., arXiv:1205.3005)."}, "notes": ["The bands, and so the gap, were made self-consistent with spin–orbit coupling, with no atom moved.", "Coordinates of k are in the reciprocal axes of the conventional cell.", "The remaining notes are on the crystal's structure and ground state.", "Without spin–orbit coupling, the gap in r²SCAN+rVV10 of a compound of Pb, Bi or Po can be far wider than the real one, as it is in PbTe and Bi₂Te₃."], "caution": "Some of these results are doubtful; see the notes after them.", "structure": {"cell": {"a": 7.79, "c": 19.385}, "sites": [["Na", "3a", 0, 0, 0], ["Bi", "3a", 0, 0, 0.3645], ["In", "3a", 0, 0, 0.7493], ["In", "9b", 0.1593, 0.8407, 0.2062], ["S", "3a", 0, 0, 0.1328], ["S", "3a", 0, 0, 0.6151], ["S", "9b", 0.1608, 0.8392, 0.4642], ["S", "9b", 0.1761, 0.8239, 0.947]], "relaxed_in": "r²SCAN+rVV10", "starting_structure": "a calculated one from the Alexandria database"}, "values": {"r²SCAN_gap_without_the_coupling_eV": 0.3, "r²SCAN_gap_with_the_coupling_eV": 0.28, "valence_top_at": "near k = (0.21, 0.21, 1.5)", "conduction_bottom_at": "Γ", "valence_spin_splitting_meV": 3, "conduction_spin_splitting_meV": 0, "conduction_spin_splitting_coefficient_α_eV_Å": 0.05}, "ground_state": {"method": "r²SCAN+rVV10", "program": "dft", "energy_above_hull_meV_per_atom": 51, "magnetic_order": "none"}, "notes_on_the_results": {"notes": ["In so narrow a gap the coupling may have inverted the bands, which this calculation doesn't check.", "r²SCAN's gap with the coupling, 0.28 eV, is well under HSE06's with spin–orbit coupling, 0.64, which can make the spin splittings many times too large.", "Without the coupling, neither edge is a threefold level that lies clear of the other bands, so no split-off energy is given.", "Spins at the valence edge: the band's two branches lie 2.9 meV apart. The edge is a valley away from the k-points at which time reversal makes them meet, so it has no linear coefficient. Of such points the band comes nearest to the edge at the zone-boundary point k = (0, 0.5, 1), 28 meV lower, near which its branches part by 2αk, with α of 0.09 eV Å along [1 2 1], under 0.05 along [1 0 0], and next to nothing at right angles to both.", "Spins at the conduction edge: the band's two branches lie within 1 meV of each other. Near Γ they part by 2αk, with a linear coefficient α of 0.05 eV Å across [0 0 1] and next to nothing along it. The spins circle round the point at right angles to k, in Rashba's pattern. Their component along any one axis makes up at most 50% of their squared length, with each direction of k weighted by its splitting squared. Rashba's pattern makes up 100% of the spins' squared length, with the same weights."]}, "run_times": {"this_property": ["r²SCAN single point, 2 runs (14 atoms): 12 s (3×3×3 k-mesh) and 24 s (5×5×5 k-mesh) on 4 vCPUs (Intel Xeon).", "r²SCAN single point with band energies (14 atoms, 4×4×4 k-mesh, bands at 61 k-points): 22 s on 16 vCPUs (Intel Xeon).", "r²SCAN single point with band energies, 2 runs (14 atoms, 4×4×4 k-mesh): 27 s (bands at 18 k-points) and 28 s (bands at 15 k-points) on 4 vCPUs (Intel Xeon).", "r²SCAN+SOC single point with band energies (14 atoms, 4×4×4 k-mesh, with a search for the band edges over many further k-points): 21 s on 16 vCPUs (AMD EPYC).", "Together these used 18 vCPU-minutes."]}}